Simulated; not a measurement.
{"formula": "CaCu3P2", "space_group": "C2/m", "property": "optical response and colour of a metal", "method": {"name": "r²SCAN", "program": "dft", "known_error": "In our tests on 21 metals, its reflectance near 633 nm missed the measured one by 4 percentage points in the median, but by 19 to 28 in copper, TiN and AuAl₂, and in an earlier test by 38 in VN."}, "notes": ["The spectrum is that of independent particles, without local fields or spin–orbit coupling. The free electrons' damping isn't calculated, but taken as 0.1 eV. The transitions between bands are smeared by 0.1 eV, and their lifetimes, which would smooth peaks and dips, are left out.", "A reflectance is a flat surface's at normal incidence, and the colour is that of its mirror reflection in daylight. They and ε are means over polarisations. The film is free-standing and has that mean ε, and the sunlight is AM1.5G. The sphere is far smaller than the wavelength, and a value for a range is a mean over photon energy.", "r²SCAN puts the filled d bands of Cu too high, so any transitions from them begin too low, in a true metal by some tenths of an eV.", "The lowest plasmon is taken as the first energy at which ε₁ rises through zero with an ε₂ under 2, or under 5 if that zero is sharp. The strongest peak of energy loss can lie far higher. Over 8 eV ε₁ often grazes zero, so the plasmon can be many eV wide, and another zero could have counted. Its energy hasn't been tested against measurement."], "values": {"unscreened_plasma_energy_of_free_electrons_eV": 2.73, "least_unscreened_plasma_energy_over_polarisations_eV": 1.84, "polarisation_of_plasmon_and_onset": "in the direction in which the crystal conducts best", "lowest_plasmon_eV": 16.75, "interband_onset_eV": null, "reflectance_percent": {"450 nm": 42, "550 nm": 43, "633 nm": 41, "650 nm": 41}, "permittivity_at_633_nm": {"ε1": 9.3, "ε2": 13}, "interband_ε2": {"0.5 eV": 22, "0.75 eV": 11, "1 eV": 13, "1.25 eV": 13, "1.5 eV": 14, "2 eV": 13, "3 eV": 13, "5 eV": 8.0}, "colour_CIELAB": {"L*": 71, "a*": -1, "b*": 0, "C*": 1}, "sunlight_absorbed_by_an_opaque_piece_percent": 56, "daylight_through_a_10_nm_film_percent": 30, "width_of_hyperbolic_range_eV": 0.0, "absorption_of_a_small_sphere_in_water_um2_per_um3": {"400 to 700 nm": 12, "700 to 1350 nm": 5.4}, "mean_interband_ε2_from_800_to_2500_nm": 14}, "structure": {"cell": {"a": 14.575, "b": 3.881, "c": 7.002, "beta": 114.66}, "sites": [["Ca", "4i", 0.1507, 0, 0.0667], ["Cu", "4i", 0.0457, 0, 0.3758], ["Cu", "4i", 0.3141, 0, 0.5624], ["Cu", "4i", 0.404, 0, 0.3248], ["P", "4i", 0.1917, 0, 0.6902], ["P", "4i", 0.4813, 0, 0.8231]], "relaxed_in": "r²SCAN", "starting_structure": "a calculated one from the Alexandria database"}, "ground_state": {"method": "r²SCAN", "program": "dft", "energy_above_hull_meV_per_atom": 8, "magnetic_order": "none"}, "notes_on_the_results": {"notes": ["The free electrons' plasma energy is 2.73 eV (3.1 along b, 3.0 along c and 1.8 perpendicular to the bc plane). The plasmon is given for light polarised in the direction in which the crystal conducts best. That polarisation's ε₁ first rises through zero at 0.85 eV, but with an ε₂ of 13 that is too damped to count as a plasmon. The lowest zero that is sharp, or has little loss, is the plasmon at 16.75 eV.", "Up to 8 eV, the mean ε₂ of the transitions between bands has a local peak of 15 at 2.2 eV. For light polarised in the direction in which the crystal conducts best, the ε₂ of the transitions between bands is already over 1 at 0.3 eV, the lowest energy that is looked at, so no onset is given. A clear window, in which it stays under 1 just above the plasmon, is looked for only where the plasmon lies under 5 eV.", "At 633 nm, depending on the polarisation, the reflectance runs from 38 to 45%, a contrast of 7 points.", "The absorption of a small sphere of it in water has no strong, clear peak between 0.5 and 5 eV, but rises to 56 μm² per μm³ by 5 eV. The sphere's plasmon needs ε₁ near −3.5 and a small ε₂.", "From 4.66 eV to 7.37 eV, ε₁ is negative for one polarisation and positive for another, and that is the widest of several such stretches. But to count as hyperbolic it has to be larger in size than ε₂ in both, and no such range is 0.05 eV wide. Within that stretch it comes nearest at 5.69 eV, where ε is −0.66 + 6.5i along b and 0.67 + 6.6i at 31° from c."]}, "run_times": {"this_property": ["r²SCAN single point with independent-particle optics (12 atoms, 384 k-points, 143 bands, k·p interpolation between the k-points): 53 s on 16 vCPUs (AMD EPYC)."]}}